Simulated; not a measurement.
{"formula": "Y5Al3C4", "space_group": "P4/mbm", "property": "relaxed structure and formation energy", "method": {"name": "r²SCAN", "program": "dft", "known_error": "On alloys and other crystals with few anions or none in our tests, it missed measured formation enthalpies by 0.05 eV per atom and volumes by 1.5% on average. Its competing phases and elements may have used any of our builds. Put on one zero, their energies agreed within 0.13 meV per atom in nine of ten, but about one magnetic run in fifty ended in another state."}, "notes": ["A learned potential took the relaxation's first steps, and DFT finished it. No distortion of lower symmetry was looked for, except any that an order of spins or orbitals brings, so the crystal may be unstable against one.", "The hull is built from a list of measured and predicted phases of these elements, in the same method. Most of those were relaxed by a learned potential and then loosely by DFT, which in a few left the potential's cell as it was.", "In our tests the cohesive energies of 22 transition metals missed by 0.4 eV per atom on average, and a compound carries its elements' errors in proportion.", "The states at the Fermi level are averaged over about 0.1 eV.", "A label such as Y1 counts that element's sites, in the structure's order.", "The formation energy is relative to hcp Y (ferromagnetic in r²SCAN, unlike the real metal; the moments lower that metal by about 40 meV per Y atom), fcc Al and graphite.", "Our list of phases has no other structure of this formula, so none was compared."], "values": {"formation_energy_eV_per_atom": -0.522, "energy_above_hull_meV_per_atom": 10, "cohesive_energy_eV_per_atom": 5.67, "band_gap_eV": 0.0, "states_at_fermi_level_per_eV_per_atom": 0.35, "unenhanced_sommerfeld_coefficient_mJ_per_K2_per_mol_of_atoms": 0.84, "density_g_per_cm3": 4.56, "volume_Å3_per_atom": 17.41, "magnetic_order": "none", "dimensions_of_bonding": 3, "is_polar": false, "nearest_neighbours_Å": {"Al–C": 2.06, "Y–C": 2.44, "Y–Al": 3.1}, "neighbours": {"Y1": "6 C (2 at 2.50 and 4 at 2.70 Å), 2 Al at 3.15 Å and 10 Y (8 at 3.48 and 2 at 3.51 Å) [YC₆ octahedron, angles 81 to 99°]", "Y2": "3 C (2 at 2.44 and 1 at 2.50 Å), 6 Al (2 at 3.10, 2 at 3.21 and 2 at 3.36 Å) and 7 Y at 3.40 to 3.62 Å", "Al1": "8 Y at 3.10 Å", "Al2": "3 C (1 at 2.06 and 2 at 2.07 Å) and 5 Y (1 at 3.15 and 4 at 3.21 Å) [AlC₃ trigonal plane]", "C1": "2 Al at 2.07 Å (116° apart) and 4 Y (2 at 2.50 and 2 at 2.70 Å) [CAl₂Y₄ octahedron, angles 81 to 116°]", "C2": "1 Al at 2.06 Å and 5 Y (4 at 2.44 and 1 at 2.50 Å) [CAlY₅ octahedron]"}, "shortest_distances_of_other_pairs_Å": {"Al–Al": 3.51}, "lowest_mixture_of_other_formulas": [{"formula": "Y3AlC3", "space_group": "Pmma", "share_of_atoms": 0.758, "formation_energy_eV_per_atom": -0.519, "structure_is_from": "the Materials Project"}, {"formula": "YAl2", "space_group": "Fd-3m", "share_of_atoms": 0.2, "formation_energy_eV_per_atom": -0.581, "structure_is_from": "the Materials Project"}, {"formula": "Y3AlC", "space_group": "Pm-3m", "share_of_atoms": 0.042, "formation_energy_eV_per_atom": -0.534, "structure_is_from": "the Materials Project"}], "energy_above_that_mixture_meV_per_atom": 10}, "structure": {"cell": {"a": 10.904, "c": 3.514}, "sites": [["Y", "2c", 0, 0.5, 0.5], ["Y", "8i", 0.0504, 0.2293, 0], ["Al", "2b", 0, 0, 0.5], ["Al", "4h", 0.2043, 0.7043, 0.5], ["C", "4g", 0.1329, 0.6329, 0], ["C", "4h", 0.3378, 0.8378, 0.5]], "relaxed_in": "r²SCAN", "before_relaxation": {"source": "a calculated one from the Materials Project", "space_group": "P4/mbm", "cell": {"a": 10.919, "c": 3.524}, "sites": [["Y", "2c", 0, 0.5, 0.5], ["Y", "8i", 0.0508, 0.2295, 0], ["Al", "2b", 0, 0, 0.5], ["Al", "4h", 0.2038, 0.7038, 0.5], ["C", "4g", 0.1329, 0.6329, 0], ["C", "4h", 0.3376, 0.8376, 0.5]]}}, "notes_on_the_results": {"notes": ["Through its 6 C, Y1 shares edges with 10 Y and 2 Al, and corners with 6 Al. Through its 3 C, Y2 shares edges with 3 Y, and corners with 5 Y (Y–C–Y 92 to 179°) and 4 Al. Through its 3 C, Al2 shares an edge with 1 Y, and corners with 11 Y and 2 Al (Al–C–Al 116°).", "The relaxed crystal is itself among the listed phases, one from the Materials Project, and the Materials Project or the COD lists a sample in its space group.", "No lower state came from starting with parallel or opposed spins."]}, "run_times": {"relaxation_and_ground_state": ["The learned potential PET-MAD, first guess at the structure, which DFT may not use (24 atoms): 14 s on 4 vCPUs (Intel Xeon).", "r²SCAN single point, 3 runs (24 atoms): from 14 s (80 k-points, light settings) to 34 s (32 k-points, spin-polarised) on 4 vCPUs, summing to 69 s.", "r²SCAN single point, 10 runs: from 6 s (24 atoms, 80 k-points, spin-polarised, light settings) to 26 s (48 atoms, 54 k-points, spin-polarised, light settings) on 16 vCPUs (AMD EPYC), summing to 2.1 min.", "r²SCAN relaxation, 2 runs (24 atoms): 12 s (108 k-points, 5 steps) and 15 s (224 k-points, 4 steps) on 16 vCPUs (AMD EPYC).", "r²SCAN single point with band energies (24 atoms, 108 k-points, bands at 84 k-points): 16 s on 16 vCPUs (AMD EPYC).", "Together these used 51 vCPU-minutes."]}}